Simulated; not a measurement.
{"formula": "VRhGa2", "space_group": "Fm-3m", "property": "relaxed structure and formation energy", "method": {"name": "r²SCAN", "program": "dft", "known_error": "On magnetic metals in our tests, it missed measured formation enthalpies by 0.08 eV per atom and volumes by 2% on average. Its competing phases and elements may have used any of our builds. Put on one zero, their energies agreed within 0.13 meV per atom in nine of ten, but about one magnetic run in fifty ended in another state."}, "notes": ["A learned potential took the relaxation's first steps, and DFT finished it. No distortion of lower symmetry was looked for, except any that an order of spins or orbitals brings, so the crystal may be unstable against one.", "The hull is built from a list of measured and predicted phases of these elements, in the same method. Most of those were relaxed by a learned potential and then loosely by DFT, which in a few left the potential's cell as it was.", "In our tests the cohesive energies of 22 transition metals missed by 0.4 eV per atom on average, and a compound carries its elements' errors in proportion.", "The states at the Fermi level are averaged over about 0.1 eV.", "The formation energy is relative to bcc V, fcc Rh and α-Ga.", "Our list of phases has no other structure of this formula, so none was compared.", "r²SCAN can give a metal moments that are too large, or that the real one lacks, and can choose the wrong order."], "structure": {"cell": {"a": 6.078}, "sites": [["V", "4a", 0, 0, 0], ["Rh", "4b", 0.5, 0.5, 0.5], ["Ga", "8c", 0.25, 0.25, 0.25]], "relaxed_in": "r²SCAN", "before_relaxation": {"source": "a calculated one from the Alexandria database", "space_group": "Fm-3m", "cell": {"a": 6.124}, "sites": [["V", "4a", 0, 0, 0], ["Rh", "4b", 0.5, 0.5, 0.5], ["Ga", "8c", 0.25, 0.25, 0.25]]}}, "values": {"formation_energy_eV_per_atom": -0.498, "energy_above_hull_meV_per_atom": 21, "cohesive_energy_eV_per_atom": 4.45, "band_gap_eV": 0.0, "states_at_fermi_level_per_eV_per_atom": 0.36, "unenhanced_sommerfeld_coefficient_mJ_per_K2_per_mol_of_atoms": 0.85, "density_g_per_cm3": 8.68, "volume_Å3_per_atom": 14.03, "magnetic_order": "ferromagnetic", "kind_of_order_is_decided_in_this_method": true, "net_moment_μB_per_formula_unit": 2.66, "dimensions_of_bonding": 3, "is_polar": false, "nearest_neighbours_Å": {"Rh–Ga": 2.63, "V–Ga": 2.63}, "neighbours": {"V": "8 Ga at 2.63 Å and 6 Rh at 3.04 Å", "Rh": "8 Ga at 2.63 Å and 6 V at 3.04 Å", "Ga": "4 V at 2.63 Å, 4 Rh at 2.63 Å and 6 Ga at 3.04 Å"}, "lowest_mixture_of_other_formulas": [{"formula": "Rh3Ga5", "space_group": "P-1", "share_of_atoms": 0.571, "formation_energy_eV_per_atom": -0.633, "structure_is_from": "the Materials Project"}, {"formula": "V5RhGa2", "space_group": "P-4m2", "share_of_atoms": 0.286, "formation_energy_eV_per_atom": -0.398, "structure_is_by_analogy": true}, {"formula": "VGa", "space_group": "P4/mmm", "share_of_atoms": 0.143, "formation_energy_eV_per_atom": -0.301, "structure_is_by_analogy": true}], "energy_above_that_mixture_meV_per_atom": 21}, "run_times": {"relaxation_and_ground_state": ["The learned potential PET-OMat, first guess at the structure, which DFT may not use (4 atoms): 12 s on 4 vCPUs (AMD EPYC).", "r²SCAN single point, 6 runs: from 3 s (4 atoms, 9×9×9 k-mesh, light settings) to 22 s (8 atoms, 512 k-points, spin-polarised, light settings) on 4 vCPUs, summing to 48 s.", "r²SCAN single point, 3 runs (spin-polarised): from 9 s to 12 s (both of those: 16 atoms, 256 k-points, light settings) on 16 vCPUs, summing to 30 s.", "r²SCAN relaxation (4 atoms, 9×9×9 k-mesh, spin-polarised, 5 steps): 10 s on 4 vCPUs (AMD EPYC).", "r²SCAN relaxation, 2 runs (spin-polarised): 8 s (4 atoms, 16×16×16 k-mesh, 4 steps) and 8 s (8 atoms, 392 k-points, 5 steps) on 16 vCPUs (AMD EPYC).", "r²SCAN single point with band energies (4 atoms, 16×16×16 k-mesh, bands at 132 k-points, spin-polarised): 18 s on 4 vCPUs (Intel Xeon).", "Together these used 18 vCPU-minutes."]}}